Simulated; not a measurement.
{"formula": "Zn4Si2O7(OH)2·H2O", "space_group": "Imm2", "property": "relaxed structure and formation energy", "method": {"name": "r²SCAN", "program": "dft", "known_error": "On oxides and halides in our tests, it missed measured formation enthalpies by 0.07 eV per atom and volumes by 1% on average. Its competing phases and elements may have used any of our builds. Put on one zero, their energies agreed within 0.13 meV per atom in nine of ten, but about one magnetic run in fifty ended in another state."}, "notes": ["The hull is built from a list of measured and predicted phases of these elements, in the same method. Most of those were relaxed by a learned potential and then loosely by DFT, which in a few left the potential's cell as it was.", "The formation energy leaves out zero-point energy, which matters with so much hydrogen.", "A label such as H1 counts that element's sites, in the structure's order.", "The gap in r²SCAN is typically 20 to 30% too narrow, by our tests."], "caution": "Some of these results are doubtful; see the notes after them.", "values": {"formation_energy_eV_per_atom": -1.883, "energy_above_hull_meV_per_atom": 14, "cohesive_energy_eV_per_atom": 4.53, "band_gap_eV": 3.84, "gap_is_direct": false, "least_direct_gap_eV": 4.04, "density_g_per_cm3": 3.48, "volume_Å3_per_atom": 11.49, "magnetic_order": "none", "dimensions_of_bonding": 3, "is_polar": true, "nearest_neighbours_Å": {"H–O": 0.97, "Si–O": 1.62, "Zn–O": 1.94}, "neighbours": {"Zn": "4 O (1 at 1.94, 2 at 1.95 and 1 at 1.97 Å) [ZnO₄ tetrahedron]", "H1 and H2": "1 O at 0.97 Å, facing 1 O at 2.07 to 2.13 Å (O–H···O 154 to 170°)", "Si": "4 O (1 at 1.62 and 3 at 1.63 Å) [SiO₄ tetrahedron, angles 106 to 113°]", "O1": "2 Si at 1.63 Å (149° apart)", "O2": "2 H at 0.97 Å (101° apart)", "O3": "1 H at 0.97 Å and 2 Zn at 1.94 Å (Zn–O–Zn 127°)", "O4 and O5": "1 Si at 1.62 to 1.63 Å and 2 Zn at 1.95 to 1.97 Å"}, "shortest_distances_of_other_pairs_Å": {"Zn–Si": 3.04, "Si–Si": 3.14, "Zn–Zn": 3.26}, "lowest_mixture_of_other_formulas": [{"formula": "Zn2SiO4", "space_group": "R-3", "share_of_atoms": 0.7, "formation_energy_eV_per_atom": -2.263, "structure_is_from": "the Materials Project"}, {"formula": "H2O", "space_group": "Cmc2_1", "share_of_atoms": 0.3, "formation_energy_eV_per_atom": -1.045, "structure_is_from": "the Materials Project"}], "energy_above_that_mixture_meV_per_atom": 14}, "measured": ["Measured at an unlisted temperature: a = 8.367 Å, b = 10.730 Å and c = 5.115 Å (Zeitschrift für Kristallographie, 1977; COD 9008269). The relaxed volume is 0.1% larger. In the measured cell, the relaxed fractional coordinates put every atom but H within 0.06 Å of its measured place, and every H within 0.13 Å. A measured place of H is often rough, above all where it was found with X-rays, which hardly see H and put it too near the atom that it is bonded to.", "The measured bulk modulus is 74 ± 3 GPa, at room temperature, from the elastic constants, on a single crystal (Li and Bass, Minerals, 2020).", "The measured isotropic shear modulus is 27 ± 2 GPa, at room temperature, from the elastic constants, on a single crystal (Li and Bass, Minerals, 2020).", "The measured isotropic Poisson's ratio is 0.345, at room temperature, by Brillouin spectroscopy, on a single crystal (Li and Bass, 2016).", "The measured longitudinal speed of sound is 5.61 km/s, at room temperature, from the elastic constants, on a single crystal (Li and Bass, Minerals, 2020).", "The measured transverse speed of sound is 2.77 km/s, at room temperature, from the elastic constants, on a single crystal (Li and Bass, Minerals, 2020).", "The measured heat capacity is 16.2 J/(K·mol of atoms), at 298 K, by relaxation calorimetry (Geiger and Dachs, American Mineralogist, 2009).", "The measured standard entropy is 18.48 J/(K·mol of atoms), from heat capacities by relaxation calorimetry (Dachs and Geiger, European Journal of Mineralogy, 2009).", "The measured elastic constants include C₁₁ = 88.2 GPa, C₁₂ = 73.5 GPa, C₁₃ = 43.9 GPa, C₃₃ = 119.7 GPa, C₄₄ = 15.9 GPa and C₆₆ = 25.5 GPa, at room temperature, by Brillouin spectroscopy, on a single crystal (Li and Bass, Minerals, 2020). In this crystal's measurements the axes have been renamed where needed, so that they should be the calculated cell's. The papers may name them otherwise.", "Measured: density 3.484 g/cm³ (hemimorphite, X-ray density from cell).", "Measured: density 3.48 g/cm³ (hemimorphite, single crystal, 298 K, X-ray density, single-crystal X-ray diffraction).", "Measured: density 3.482 g/cm³ (hemimorphite, 298 K, X-ray diffraction).", "Measured: formation enthalpy -3865 kJ/mol for Zn4Si2H4O10 (298.15 K, melt solution calorimetry).", "Measured: volume 11.46 Å³/atom (70 K, diffraction).", "Measured: volume 11.53 Å³/atom (diffraction).", "Measured: volume 11.48 Å³/atom (diffraction)."], "structure": {"cell": {"a": 8.423, "b": 10.719, "c": 5.089}, "sites": [["Zn", "8e", 0.2029, 0.1623, 0], ["H", "4c", 0.3778, 0, 0.1736], ["H", "4c", 0.411, 0, 0.6481], ["Si", "4d", 0, 0.1465, 0.507], ["O", "2a", 0, 0, 0.5937], ["O", "2b", 0, 0.5, 0.0269], ["O", "4c", 0.3042, 0, 0.0276], ["O", "4d", 0, 0.165, 0.191], ["O", "8e", 0.1599, 0.2061, 0.6343]], "relaxed_in": "r²SCAN", "before_relaxation": {"source": "a measured one from the Crystallography Open Database", "space_group": "Imm2", "cell": {"a": 8.367, "b": 10.73, "c": 5.115}, "sites": [["Zn", "8e", 0.2047, 0.1613, 0], ["H", "4c", 0.374, 0, 0.1904], ["H", "4c", 0.4256, 0, 0.6432], ["Si", "4d", 0, 0.1465, 0.5076], ["O", "2a", 0, 0, 0.5912], ["O", "2b", 0, 0.5, 0.0195], ["O", "4c", 0.305, 0, 0.041], ["O", "4d", 0, 0.1669, 0.1938], ["O", "8e", 0.1602, 0.2055, 0.6362]]}}, "notes_on_the_results": {"notes": ["A learned potential took the relaxation's first steps, and DFT finished it. Its relaxation looked for no distortion of lower symmetry, except any that an order of spins or orbitals brings. A separate calculation of its harmonic phonons, in the same method, gave an imaginary mode. That may mean that the crystal would distort at 0 K. These values are for the structure as given.", "Through its 4 O, Zn shares corners with 4 Zn (Zn–O–Zn 113 to 127°) and 3 Si. Through its 4 O, Si shares corners with 6 Zn and 1 Si (Si–O–Si 149°).", "The formation energy is relative to hcp Zn, H₂ molecules, diamond Si and O₂ molecules.", "No other structure of this formula was found to lie lower.", "The relaxed crystal is itself among the listed phases, one from the Materials Project, and the Materials Project or the COD lists a sample in its space group.", "No moments survive from a start with parallel spins.", "The band gap is indirect, from a point near k = (0, 0.86, 0.4) to Γ. The least direct gap lies at Γ. Here k is in the reciprocal axes of the conventional cell."]}, "run_times": {"relaxation_and_ground_state": ["r²SCAN single point (20 atoms, 45 k-points, spin-polarised): 17 s on 4 vCPUs (AMD EPYC).", "r²SCAN relaxation (20 atoms, 45 k-points, 6 steps): 20 s on 4 vCPUs (AMD EPYC).", "r²SCAN relaxation (20 atoms, 192 k-points, 2 steps): 12 s on 16 vCPUs (AMD EPYC).", "r²SCAN single point with band energies (20 atoms, 45 k-points, bands at 55 k-points): 8 s on 16 vCPUs (AMD EPYC).", "r²SCAN single point with band energies, 2 runs (20 atoms, 45 k-points): 14 s (bands at 15 k-points) and 17 s (bands at 24 k-points) on 4 vCPUs (AMD EPYC).", "Together these used 9.9 vCPU-minutes."]}}